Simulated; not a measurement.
{"formula": "Ba2In2Sn", "space_group": "C2/m", "property": "Bader charges", "method": {"name": "r²SCAN, with Bader's analysis of the density", "program": "our DFT code", "known_error": "In our tests on over 100 crystals, our DFT code's and VASP's mean charges of an element differed by 0.01 e in the median, and by about 0.3 e at most, in perchlorates, where our DFT code's match a calculation with all the electrons."}, "notes": ["Sites are numbered by element in the order of the structure's list, and are given only where an element's atoms differ by 0.05 e or more.", "A Bader charge is not an oxidation state: in a salt it's usually smaller, and in an alloy it also counts how the atoms share the space.", "Our own script averages the atoms' charges, and gives any maximum of the density on a bond between two like atoms of a non-metal or metalloid to those atoms.", "Electrons between the atoms, as in an electride, count as an atom's unless the density has a maximum there.", "The values leave out spin–orbit coupling."], "values": {"mean_charges_e": {"Ba": 1.21, "In": -0.7, "Sn": -1.02}, "charges_of_unlike_sites_e": {"Ba1": 1.18, "Ba2": 1.24, "In1": -0.43, "In2": -0.98}, "mean_basin_volumes_Å3": {"Ba": 32.6, "In": 41.2, "Sn": 41.7}}, "structure": {"cell": {"a": 13.412, "b": 4.813, "c": 12.881, "beta": 114.37}, "sites": [["Ba", "4i", 0.1027, 0, 0.3952], ["Ba", "4i", 0.287, 0, 0.849], ["In", "4i", 0.0585, 0, 0.9322], ["In", "4i", 0.3834, 0, 0.3898], ["Sn", "4i", 0.4419, 0, 0.1907]], "relaxed_in": "r²SCAN", "starting_structure": "a calculated one from the Alexandria database"}, "ground_state": {"method": "r²SCAN", "program": "our DFT code", "energy_above_hull_meV_per_atom": 89, "magnetic_order": "none"}, "run_times": {"this_property": ["Our DFT code, r²SCAN single point with Bader charges (10 atoms, 240 k-points): 17 s on 16 vCPUs (AMD EPYC)."]}}